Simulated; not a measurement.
{"material": "amorphous SiO₂/largely crystalline HfO₂ with an oxide layer of 75% Tb and 25% Ca", "family": "dipole layers between amorphous silica and largely crystalline hafnia", "design": {"dopant": "Tb", "codopant": "Ca", "share": 25}, "added_cations_1e14_per_cm2": {"Ca": 1.81, "Tb": 5.44}, "method": "Learned potentials made this structure. NEP89 quenched the two films, and PET-MAD relaxed them, and then, with every mass set to 25 u, melted the middle of the stack at 5000 K, held it at 3200 K for 4.5 ps, cooled it to 1400 K in 9 ps and then to 100 K, and relaxed it. r²SCAN in our DFT code at 500 eV (PAW, Γ point, dipole correction) then relaxed it for up to 12 steps, towards 0.12 eV/Å. Atoms tagged 0 stayed where the potentials put them, and those tagged 2 moved as one body. The undoped stacks' and crystalline oxides' values were calculated beforehand in our DFT code, with the same PAW files. A threshold shift is the vacuum step of a blank, which is the same stack with a layer of HfO₂, less this stack's. The learned potential is poor for open 4f shells, so it melted Y in place of Tb, and only the DFT relaxation tells the two apart. There Tb is trivalent, with its 4f electrons held in the core, so their levels are left out of the gap.", "check_against_measurements": "This method missed its check: for six elements, differences between mean shifts were 0.32 V off, where 0.25 was allowed and predicting no change gives 0.44. That supports a large change's direction, and not its size. The other quantities are unchecked. No measured shift was compared for Ca. No measured shift was compared for Tb.", "limits": "There is no silicon channel, gate metal or fixed charge, and the layer was put at the interface by hand. The potentials have no explicit long-range electrostatics. PET-MAD's energies favour large dipoles more than r²SCAN's do, so it probably exaggerates differences between layers. The slab's free faces can set its gap. The melt's height is fixed by an assumed volume for each oxide, which the added thickness mostly repeats.", "note": "This is one small glass. Its step scatters from glass to glass by 0.6 to 1.2 V, depending on the layer, so only the mean of many is a prediction. A state's shares are as our DFT code divides it among the atoms, and another division would give other shares.", "caution": "Some of these results are doubtful; see the notes after them.", "zero_of_the_shifts": "The blank only adds HfO₂ to HfO₂, which should shift nothing, yet its vacuum step lies 0.26 ± 0.05 V from that of the stack with no layer, for an unknown cause. So the zero of these shifts is unsure by about that much, and those from the blank were mostly more negative than the measured ones.", "threshold_shift_of_all_cells_V": {"mean": -0.544, "standard_error": 0.074, "cells": 127, "mean_from_the_stack_with_no_layer": -0.282}, "r2SCAN": {"vacuum_step_hafnia_less_silica_eV": -1.489, "slab_gap_eV": 4.009, "highest_filled_state_shares": {"Si": 0.03, "O": 0.95, "Hf": 0.0, "Tb": 0.02, "Ca": 0.0}, "lowest_empty_state_shares": {"Si": 0.0, "O": 0.38, "Hf": 0.61, "Tb": 0.01, "Ca": 0.0}, "threshold_shift_V": 0.868, "largest_force_left_eV_per_angstrom": 0.092, "dopants": {"Ca": {"effective_coordination_number": 5.75, "oxygen_bond_angstrom": 2.392, "share_of_its_oxygens_on_Si": 0.46, "share_of_its_oxygens_on_Hf": 0.62}, "Tb": {"effective_coordination_number": 5.59, "oxygen_bond_angstrom": 2.296, "share_of_its_oxygens_on_Si": 0.57, "share_of_its_oxygens_on_Hf": 0.54}}, "Si_O_Si_bridges": 40, "oxygens_on_one_Si": 16, "O_O_bonds": 0}, "structure_from_the_learned_potentials": {"cell_angstrom": [10.5, 10.5, 29.0], "elements": "Si O O Si Si O O O O Si O O O Si O Si O Si O O O O Si O Si Si Si Si O O Si O O O Si Si Si Si O O O O Si O O O Si O O O O O O O O Si O O O O O O O O O Si O Si O Si O Si O O O Hf O O Hf O Hf Hf Hf O O Hf Hf O Hf O O O Hf O Hf O O O O O Hf Hf O O Hf O Hf O O O O O O Hf Hf O O Hf O O O O O Hf O Hf O O O Hf O Hf O O O Hf Hf O O Hf O O O O O Tb O O O O Ca O Tb Tb O O O Ca O Tb O Tb Tb", "tags": "0111101011101010110111000111001100110100100001010011111111011110001000012122112121212112222112111121222122111121111221221211222222122112121121211111111111111111111", "positions_angstrom": [[6.169, 8.598, 8.495], [8.158, 7.51, 10.888], [9.75, 3.08, 9.885], [9.8, 0.494, 13.2], [7.917, 6.753, 12.315], [3.147, 6.063, 6.736], [3.827, 0.028, 13.925], [7.966, 6.501, 5.992], [5.504, 8.044, 9.869], [7.814, 10.115, 15.061], [1.065, 5.715, 13.946], [3.481, 0.656, 8.155], [7.765, 2.868, 11.611], [1.668, 5.991, 7.426], [7.094, 7.182, 13.66], [1.436, 3.488, 6.127], [3.005, 2.681, 11.942], [0.179, 5.861, 12.615], [7.749, 8.847, 8.686], [4.226, 7.922, 14.552], [4.925, 0.955, 10.199], [0.896, 6.522, 11.348], [9.06, 3.06, 6.472], [9.16, 4.525, 7.117], [2.323, 1.757, 8.343], [9.357, 3.082, 11.454], [6.528, 3.939, 11.848], [2.246, 6.481, 10.459], [2.502, 4.258, 5.114], [5.231, 5.897, 5.336], [8.834, 7.896, 9.431], [10.122, 4.373, 12.12], [0.892, 1.212, 8.865], [1.892, 6.64, 8.906], [4.74, 7.744, 11.256], [10.425, 4.051, 16.46], [6.396, 6.218, 6.48], [10.434, 9.974, 10.701], [6.425, 4.864, 7.417], [9.197, 1.808, 7.506], [7.423, 5.302, 11.761], [5.918, 7.503, 7.335], [6.14, 3.351, 6.84], [2.119, 2.193, 6.791], [5.834, 2.175, 7.909], [3.007, 2.899, 9.322], [3.899, 4.96, 5.763], [1.449, 10.366, 11.052], [10.445, 3.09, 5.532], [4.702, 3.563, 6.091], [8.923, 6.498, 20.008], [8.66, 1.024, 19.163], [2.959, 5.061, 10.746], [10.06, 1.926, 12.409], [3.145, 7.761, 10.897], [3.596, 3.562, 10.712], [5.035, 6.425, 12.065], [9.364, 0.547, 9.986], [7.493, 2.953, 5.957], [6.13, 3.78, 13.418], [9.397, 6.723, 13.046], [10.225, 8.647, 9.793], [1.949, 8.625, 20.129], [9.209, 6.753, 8.324], [0.376, 6.528, 6.505], [5.028, 0.92, 8.574], [0.4, 0.296, 14.322], [9.854, 1.72, 8.988], [5.696, 10.062, 8.074], [9.309, 6.097, 6.875], [1.32, 4.409, 7.486], [4.811, 9.28, 13.888], [7.283, 10.152, 22.069], [9.716, 5.608, 16.635], [2.029, 2.416, 23.834], [5.533, 3.787, 22.359], [7.346, 8.9, 17.893], [10.195, 8.248, 17.806], [3.785, 6.371, 23.462], [4.067, 6.175, 18.277], [2.033, 3.786, 22.361], [7.341, 7.855, 19.661], [9.032, 9.038, 22.362], [5.587, 6.919, 16.341], [5.536, 5.226, 23.885], [7.226, 2.352, 19.726], [0.164, 7.594, 19.694], [7.281, 7.626, 21.877], [0.285, 6.373, 23.462], [0.28, 7.625, 21.877], [9.033, 7.667, 23.835], [5.587, 8.847, 20.241], [1.738, 0.357, 15.868], [5.534, 10.476, 23.884], [3.672, 7.61, 16.591], [9.693, 9.774, 12.169], [8.888, 3.614, 20.239], [5.603, 1.186, 19.086], [2.03, 7.666, 23.837], [0.351, 0.493, 17.32], [2.032, 9.037, 22.363], [7.284, 6.372, 23.461], [3.778, 7.625, 21.878], [8.29, 0.656, 13.894], [0.283, 1.123, 23.459], [0.283, 10.15, 22.071], [2.368, 5.03, 18.279], [7.164, 6.24, 18.305], [5.547, 3.517, 20.314], [4.041, 3.57, 17.992], [0.279, 2.374, 21.875], [4.15, 9.103, 17.818], [7.17, 3.699, 18.193], [9.116, 10.062, 17.883], [8.848, 4.931, 18.732], [9.033, 10.476, 23.885], [3.776, 2.374, 21.876], [3.704, 2.827, 16.029], [0.284, 4.902, 22.072], [2.034, 10.475, 23.886], [2.872, 0.733, 19.712], [5.53, 2.417, 23.83], [2.23, 3.61, 19.934], [3.917, 2.431, 19.736], [2.036, 5.224, 23.886], [3.783, 1.123, 23.46], [9.03, 2.417, 23.831], [3.783, 4.901, 22.071], [5.53, 7.667, 23.833], [9.033, 3.788, 22.359], [2.081, 8.885, 15.858], [7.284, 1.124, 23.458], [3.782, 10.15, 22.072], [4.254, 4.771, 15.742], [9.805, 3.348, 15.157], [5.532, 9.038, 22.361], [3.692, 9.462, 19.713], [7.278, 2.377, 21.874], [9.03, 9.0, 20.072], [5.612, 5.032, 17.4], [9.034, 5.226, 23.885], [0.708, 5.77, 19.124], [7.284, 4.903, 22.069], [7.0, 4.946, 15.777], [5.602, 2.19, 15.896], [5.557, 0.298, 17.101], [2.326, 2.085, 14.873], [9.943, 3.41, 17.871], [3.405, 1.017, 16.944], [5.246, 3.75, 10.868], [1.236, 3.282, 13.511], [1.575, 3.971, 16.675], [0.5, 7.379, 15.666], [7.689, 7.087, 16.17], [2.024, 6.526, 16.841], [5.011, 9.07, 12.253], [7.813, 0.566, 16.404], [0.317, 2.032, 19.498], [8.818, 8.892, 15.41], [7.479, 2.968, 15.064], [6.22, 9.688, 14.817], [5.354, 5.868, 14.121], [3.421, 0.483, 11.675]]}, "structure_after_r2SCAN": {"cell_angstrom": [10.5, 10.5, 29.0], "elements": "Si O O Si Si O O O O Si O O O Si O Si O Si O O O O Si O Si Si Si Si O O Si O O O Si Si Si Si O O O O Si O O O Si O O O O O O O O Si O O O O O O O O O Si O Si O Si O Si O O O Hf O O Hf O Hf Hf Hf O O Hf Hf O Hf O O O Hf O Hf O O O O O Hf Hf O O Hf O Hf O O O O O O Hf Hf O O Hf O O O O O Hf O Hf O O O Hf O Hf O O O Hf Hf O O Hf O O O O O Tb O O O O Ca O Tb Tb O O O Ca O Tb O Tb Tb", "tags": "0111101011101010110111000111001100110100100001010011111111011110001000012122112121212112222112111121222122111121111221221211222222122112121121211111111111111111111", "positions_angstrom": [[6.169, 8.598, 8.495], [8.13, 7.44, 10.848], [9.736, 3.097, 9.827], [9.582, 0.479, 13.093], [7.817, 6.719, 12.275], [3.147, 6.063, 6.736], [3.714, -0.042, 13.876], [7.966, 6.501, 5.992], [5.43, 8.049, 9.811], [7.614, 10.062, 14.879], [0.965, 5.64, 13.824], [3.481, 0.656, 8.155], [7.651, 2.846, 11.409], [1.668, 5.991, 7.426], [6.958, 7.164, 13.582], [1.436, 3.488, 6.127], [2.974, 2.7, 11.925], [0.054, 5.834, 12.526], [7.749, 8.847, 8.686], [4.007, 7.813, 14.33], [4.924, 0.974, 10.195], [0.751, 6.555, 11.283], [9.06, 3.06, 6.472], [9.16, 4.525, 7.117], [2.323, 1.757, 8.343], [9.242, 3.075, 11.361], [6.426, 3.89, 11.73], [2.146, 6.49, 10.469], [2.502, 4.258, 5.114], [5.231, 5.897, 5.336], [8.825, 7.886, 9.419], [9.982, 4.373, 12.02], [0.892, 1.212, 8.865], [1.892, 6.64, 8.906], [4.652, 7.735, 11.172], [10.176, 3.968, 16.2], [6.396, 6.218, 6.48], [10.379, 9.967, 10.672], [6.425, 4.864, 7.417], [9.197, 1.808, 7.506], [7.326, 5.255, 11.773], [5.918, 7.503, 7.335], [6.14, 3.351, 6.84], [2.119, 2.193, 6.791], [5.834, 2.175, 7.909], [2.958, 2.925, 9.301], [3.899, 4.96, 5.763], [1.366, 10.383, 11.08], [10.445, 3.09, 5.532], [4.702, 3.563, 6.091], [8.654, 6.377, 19.732], [8.368, 0.9, 18.911], [2.808, 5.055, 10.799], [9.902, 1.907, 12.325], [3.044, 7.768, 10.9], [3.515, 3.593, 10.686], [4.983, 6.388, 11.898], [9.329, 0.547, 9.952], [7.493, 2.953, 5.957], [5.97, 3.628, 13.259], [9.288, 6.685, 13.052], [10.212, 8.646, 9.756], [1.66, 8.48, 19.822], [9.209, 6.753, 8.324], [0.376, 6.528, 6.505], [5.028, 0.92, 8.574], [0.085, 0.242, 14.289], [9.854, 1.72, 8.988], [5.696, 10.062, 8.074], [9.309, 6.097, 6.875], [1.32, 4.409, 7.486], [4.656, 9.18, 13.772], [6.997, 10.015, 21.754], [9.445, 5.498, 16.386], [1.743, 2.279, 23.52], [5.247, 3.651, 22.044], [7.065, 8.781, 17.616], [9.894, 8.089, 17.525], [3.499, 6.234, 23.147], [3.79, 6.074, 18.04], [1.746, 3.649, 22.047], [7.054, 7.729, 19.385], [8.746, 8.901, 22.047], [5.333, 6.818, 16.128], [5.249, 5.089, 23.571], [6.944, 2.231, 19.427], [-0.111, 7.442, 19.4], [6.995, 7.489, 21.563], [-0.001, 6.236, 23.147], [-0.006, 7.488, 21.563], [8.746, 7.53, 23.52], [5.308, 8.717, 19.939], [1.5, 0.256, 15.734], [5.248, 10.339, 23.57], [3.4, 7.477, 16.339], [9.562, 9.733, 12.086], [8.603, 3.487, 19.938], [5.327, 1.05, 18.835], [1.744, 7.529, 23.522], [0.122, 0.349, 17.207], [1.746, 8.9, 22.048], [6.998, 6.236, 23.146], [3.491, 7.488, 21.564], [8.028, 0.603, 13.689], [-0.003, 0.986, 23.145], [-0.004, 10.014, 21.757], [2.1, 4.923, 18.003], [6.87, 6.105, 18.095], [5.257, 3.405, 19.994], [3.766, 3.486, 17.727], [-0.007, 2.237, 21.561], [3.857, 8.987, 17.544], [6.923, 3.551, 17.865], [8.852, 9.932, 17.656], [8.587, 4.814, 18.452], [8.746, 10.339, 23.57], [3.49, 2.237, 21.561], [3.475, 2.715, 15.776], [-0.002, 4.765, 21.758], [1.747, 10.338, 23.571], [2.575, 0.586, 19.468], [5.244, 2.281, 23.516], [1.947, 3.468, 19.646], [3.628, 2.286, 19.422], [1.749, 5.088, 23.572], [3.497, 0.987, 23.145], [8.744, 2.281, 23.516], [3.497, 4.764, 21.757], [5.244, 7.53, 23.519], [8.747, 3.651, 22.045], [1.841, 8.798, 15.614], [6.997, 0.987, 23.143], [3.496, 10.013, 21.757], [3.982, 4.679, 15.505], [9.584, 3.27, 14.886], [5.246, 8.901, 22.046], [3.397, 9.324, 19.438], [6.992, 2.24, 21.56], [8.756, 8.876, 19.769], [5.349, 4.931, 17.18], [8.748, 5.089, 23.57], [0.418, 5.62, 18.852], [6.998, 4.766, 21.755], [6.737, 4.87, 15.563], [5.346, 2.061, 15.676], [5.284, 0.154, 16.853], [2.095, 1.923, 14.652], [9.681, 3.286, 17.584], [3.128, 0.984, 16.811], [5.153, 3.801, 10.729], [1.091, 3.267, 13.374], [1.319, 3.88, 16.389], [0.208, 7.34, 15.418], [7.453, 7.032, 15.962], [1.733, 6.444, 16.628], [4.94, 9.052, 12.159], [7.584, 0.527, 16.205], [0.05, 1.895, 19.211], [8.64, 8.877, 15.256], [7.277, 2.855, 14.966], [6.05, 9.543, 14.696], [5.194, 5.744, 13.954], [3.367, 0.506, 11.648]]}, "notes_on_the_results": {"known_limit": "Where our DFT code holds a lanthanide's 4f shell in the core, it uses pslibrary's PAW files with an added f projector. That projector was set by agreement with VASP, so a repeat in VASP isn't wholly independent. "}, "run_times": ["melt and quench of 2 cells with the learned potential PET-MAD, 64 runs (163 atoms): 2,043 to 5,479 s each on 4 vCPUs (AMD EPYC, Intel Xeon).", "r²SCAN relaxation in our DFT code, 127 runs (163 atoms): 131 to 1,026 s each on 16 vCPUs (AMD EPYC, Intel Xeon).", "HSE06 single point in our DFT code, 4 runs (163 atoms): 568 to 912 s each on 16 vCPUs (AMD EPYC, Intel Xeon)."]}